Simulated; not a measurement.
{"formula": "KGeH3", "space_group": "P2_1/m", "property": "point defect", "of": {"defect": "H vacancy", "site": ["H", "2e", 0.7221, 0.25, 0.8363]}, "method": {"name": "r²SCAN supercell at one k-point, searched from several starting structures in PBEsol, corrected for its size, and set against HSE06's band edges", "program": "VASP 6.6.1, with our DFT code for the band edges and the permittivity, and pydefect 0.10.1 for the correction", "known_error": "Seven anion vacancies' levels were 0.6 eV from measured ones on average; formation energies were 0.5 eV off for Schottky and Frenkel pairs, nearly all in halides, and a like calculation of neutral oxygen vacancies was 0.8 eV off."}, "notes": ["Charges from +1 to −1 were calculated, in a supercell of 60 atoms whose images lie 10.7 Å apart. There, at one mean-value k-point, away from Γ, VASP relaxed six defect structures with PBEsol, and then, with r²SCAN, the best at each charge that the defect held. A relaxation stops, often at its first step in the second functional, once it is predicted to gain under 4 meV more in the first or 8 meV in the second, and that gain is counted. One that runs out of steps may have up to 50 meV left. The size correction (after Kumagai and Oba) uses a static permittivity of 5.8 to 7.5 by axis.", "The remaining notes are on the crystal's structure and ground state.", "The gap in r²SCAN is typically 20 to 30% too narrow, by our tests."], "caution": "Some of these results are doubtful; see the notes after them.", "values": {"host_band_gap_eV": 3.11, "stable_charges": [1, 0, -1], "transition_levels": [{"charges": "+1/0", "above_valence_band_eV": 0.77, "below_conduction_band_eV": 2.34}, {"charges": "0/-1", "above_valence_band_eV": 2.2, "below_conduction_band_eV": 0.92}], "formation_energy_with_fermi_level_at_valence_band_top_eV": {"+1": 0.0, "0": 0.77, "-1": 2.97}, "formation_energy_with_fermi_level_in_mid_gap_eV": 0.77, "growth_for_these_energies": {"chemical_potentials_from_elements_at_0_K_eV": {"H": -0.1}, "in_equilibrium_with": ["solid KGeH (structure by analogy)"]}, "unpaired_electrons": {"+1": 0, "0": 1, "-1": 0}, "capture_of_a_carrier": {"charge_before": -1, "captures": "hole", "zero_phonon_line_eV": 2.2, "relaxation_energy_eV": 0.48, "mean_phonon_energy_meV": 53, "huang_rhys_factor": 9.1, "classical_barrier_to_nonradiative_capture_eV": 1.54, "emission_peak_if_radiative_eV": 1.72, "emission_width_at_300_K_eV": 0.43}}, "structure": {"cell": {"a": 4.789, "b": 5.369, "c": 6.956, "beta": 110.13}, "sites": [["K", "2e", 0.1412, 0.25, 0.2529], ["Ge", "2e", 0.3817, 0.25, 0.8195], ["H", "2e", 0.7221, 0.25, 0.8363], ["H", "4f", 0.3018, 0.0346, 0.649]], "relaxed_in": "r²SCAN", "starting_structure": "a calculated one, made by putting other elements into a structure from the Materials Project or the Crystallography Open Database and relaxing it with the learned potential PET-OMat"}, "ground_state": {"method": "r²SCAN", "program": "our DFT code", "energy_above_hull_meV_per_atom": 0, "magnetic_order": "none"}, "notes_on_the_results": {"notes": ["From another starting structure this defect rearranged the whole cell, so a lower form exists, its energies are upper limits, and its levels may be wrong.", "Aligned by the mean electrostatic potential, HSE06's valence-band top lies 0.22 eV below r²SCAN's, and its conduction-band bottom 0.28 eV above r²SCAN's, whose gap is 2.61 eV with the supercell's settings. Unless it is said below, a deep level stays put while those edges move, so its depth changes by that edge's shift.", "At a charge of +1, its nearest Ge (at first 1.59 Å away) moves about 0.75 Å outwards. At a charge of 0, with one unpaired electron and 71% of the atoms' spin on one Ge, its nearest Ge (at first 1.59 Å away) moves about 0.15 Å inwards. At a charge of −1, its nearest Ge (at first 1.59 Å away) moves about 0.3 Å inwards.", "By these energies the crystal can't form from H₂ at 1000 K and 1 bar (−0.71 eV for H), so the growth that needs the least of that gas is taken, whether or not it is the best.", "At a charge of −1 the defect can capture a hole from the valence-band top, which frees 2.20 eV. The atoms then move, by 3.0 amu^½ Å in mass-weighted distance, and give 0.48 eV to phonons, so the emission peaks at 1.72 eV. Of that relaxation, 0.29 eV is the correction for the cell's size, mostly for the ions' polarisation beyond it. The motion and its forces are only those within the cell. By the forces that set off that motion, the phonons' mean energy is 53 meV, and so the Huang–Rhys factor is 9.1. That makes the band 0.37 eV wide at half its height in the cold, and 0.43 eV at 300 K. The two states' parabolas cross 1.5 eV up, which is the classical barrier to capture without light. Any error in HSE06's gap passes into these energies. Stiff modes rule the phonons' mean energy, so the Huang–Rhys factor is a lower bound. The hole is taken from its band's edge, though by this method it first traps itself in this crystal, by 0.57 eV, which would lower the zero-phonon line by as much. In our tests in GaN, this method's emission peaks were 0.15 to 0.9 eV too low.", "It didn't settle on every site, so a lower one may have been missed.", "With the Fermi level less than 0.14 eV below the conduction-band bottom its energy is below zero, so it would form until it had pushed the Fermi level back.", "HSE06 often makes so wide a gap too narrow, by a few tenths of an eV or, in the widest, by over 2 eV, so levels may lie further from one edge or both than is given, and one just inside the true gap may be missed. The edges' error also passes into the formation energies of charged states, and of those with a shallow or localised carrier.", "Another form of this crystal is 3 meV per atom lower, so this one may be unstable to a distortion that this supercell can't hold."]}, "run_times": {"this_property": ["Our DFT code, r²SCAN single point, 2 runs (10 atoms): 7 s (60 k-points) and 13 s (216 k-points) on 4 vCPUs (Intel Xeon).", "Our DFT code, HSE06 single point (10 atoms, 60 k-points): 35 s on 16 vCPUs (Intel Xeon).", "Our DFT code, r²SCAN single point with band energies (10 atoms, 126 k-points, bands at 4 k-points): 11 s on 4 vCPUs (Intel Xeon).", "Our DFT code, r²SCAN DFPT Γ-point phonons, permittivity and Born charges with their ground state (10 atoms, 90 k-points, further k-points of its own for the field's response): 31 s on 16 vCPUs (Intel Xeon).", "pydefect, finite-size charge corrections, 6 runs: 2 s each on 4 vCPUs (AMD EPYC), summing to 12 s.", "Its runs, timed or not, include those on the perfect crystal, and any on an element, but not those behind its hull of competing phases."]}}